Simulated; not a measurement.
{"formula": "Mg14MnBi", "space_group": "Amm2", "property": "relaxed structure and formation energy", "method": {"name": "r²SCAN", "program": "dft", "known_error": "On magnetic metals in our tests, it missed measured formation enthalpies by 0.08 eV per atom and volumes by 2% on average. Its competing phases and elements may have used any of our builds. Put on one zero, their energies agreed within 0.13 meV per atom in nine of ten, but about one magnetic run in fifty ended in another state."}, "notes": ["A learned potential took the relaxation's first steps, and DFT finished it. No distortion of lower symmetry was looked for, except any that an order of spins or orbitals brings, so the crystal may be unstable against one.", "The values with spin–orbit coupling rest on a further run, with no atom moved and the spins started along c. All the others leave it out.", "The hull is built from a list of measured and predicted phases of these elements, in the same method. Most of those were relaxed by a learned potential and then loosely by DFT, which in a few left the potential's cell as it was.", "In our tests the cohesive energies of 22 transition metals missed by 0.4 eV per atom on average, and a compound carries its elements' errors in proportion.", "Without spin–orbit coupling, which lowers free atoms of Tl, Pb, Bi and Po, the cohesive energy is too high.", "The states at the Fermi level are averaged over about 0.1 eV.", "A label such as Mg1 counts that element's sites, in the structure's order.", "The relaxed crystal is itself among the listed phases, one from the Materials Project.", "r²SCAN can give a metal moments that are too large, or that the real one lacks, and can choose the wrong order."], "caution": "Some of these results are doubtful; see the notes after them.", "structure": {"cell": {"a": 10.335, "b": 6.312, "c": 11.014}, "sites": [["Mg", "2a", 0, 0, 0], ["Mg", "2a", 0, 0, 0.4995], ["Mg", "4c", 0.2447, 0, 0.6679], ["Mg", "4c", 0.2537, 0, 0.1635], ["Mg", "4d", 0, 0.2488, 0.2503], ["Mg", "4e", 0.5, 0.2503, 0.7493], ["Mg", "8f", 0.2506, 0.2445, 0.9155], ["Mn", "2b", 0.5, 0, 0.0008], ["Bi", "2b", 0.5, 0, 0.5012]], "relaxed_in": "r²SCAN", "before_relaxation": {"source": "a calculated one from the Alexandria database", "space_group": "Amm2", "cell": {"a": 10.307, "b": 6.341, "c": 11.127}, "sites": [["Mg", "2a", 0, 0, 0], ["Mg", "2a", 0, 0, 0.499], ["Mg", "4c", 0.2452, 0, 0.6688], ["Mg", "4c", 0.2575, 0, 0.1623], ["Mg", "4d", 0, 0.2479, 0.2504], ["Mg", "4e", 0.5, 0.2497, 0.7494], ["Mg", "8f", 0.2538, 0.2418, 0.9151], ["Mn", "2b", 0.5, 0, 0.0004], ["Bi", "2b", 0.5, 0, 0.5024]]}}, "values": {"formation_energy_eV_per_atom": 0.01, "energy_above_hull_meV_per_atom": 62, "cohesive_energy_eV_per_atom": 1.83, "band_gap_eV": 0.0, "states_at_fermi_level_per_eV_per_atom": 0.37, "unenhanced_sommerfeld_coefficient_mJ_per_K2_per_mol_of_atoms": 0.88, "density_g_per_cm3": 2.79, "volume_Å3_per_atom": 22.45, "magnetic_order": "antiferromagnetic", "kind_of_order_is_decided_in_this_method": true, "net_moment_μB_per_formula_unit": 0.0, "formation_energy_with_spin_orbit_eV_per_atom": 0.016, "band_gap_with_spin_orbit_eV": 0.0, "states_at_fermi_level_with_spin_orbit_per_eV_per_atom": 0.37, "dimensions_of_bonding": 3, "is_polar": true, "nearest_neighbours_Å": {"Mg–Mg": 3.09, "Mg–Mn": 3.11, "Mn–Bi": 3.16}, "neighbours": {"Mg1, Mg2 and Mg5": "12 Mg at 3.12 to 3.20 Å [anticuboctahedron]", "Mg3": "11 Mg at 3.12 to 3.21 Å and 1 Bi at 3.21 Å [anticuboctahedron]", "Mg4": "1 Mn at 3.11 Å and 11 Mg at 3.14 to 3.21 Å [anticuboctahedron]", "Mg6": "8 Mg at 3.14 to 3.20 Å, 2 Bi at 3.16 and 3.19 Å and 2 Mn at 3.16 and 3.19 Å [anticuboctahedron]", "Mg7": "10 Mg at 3.09 to 3.23 Å, 1 Mn at 3.15 Å and 1 Bi at 3.18 Å [anticuboctahedron]", "Mn": "10 Mg at 3.11 to 3.19 Å and 2 Bi at 3.16 Å [anticuboctahedron]", "Bi": "2 Mn at 3.16 Å and 10 Mg at 3.16 to 3.21 Å [anticuboctahedron]"}, "lowest_mixture_of_other_formulas": [{"formula": "Mg", "share_of_atoms": 0.719}, {"formula": "Mg3Bi2", "space_group": "Ia-3", "share_of_atoms": 0.156, "formation_energy_eV_per_atom": -0.324, "structure_is_from": "the Materials Project"}, {"formula": "MgMn", "space_group": "Fd-3m", "share_of_atoms": 0.125, "formation_energy_eV_per_atom": -0.008, "structure_is_by_analogy": true}], "energy_above_that_mixture_meV_per_atom": 62}, "notes_on_the_results": {"notes": ["The formation energy is relative to hcp Mg, antiferromagnetic δ-Mn (lower in r²SCAN than its usual form) and rhombohedral Bi.", "Another structure of this formula, one from the Materials Project in space group P-6m2, lies 5 meV per atom below the crystal, which counts as a tie, and has nearly the same volume."]}, "run_times": {"relaxation_and_ground_state": ["The learned potential PET-OMat, first guess at the structure, which DFT may not use (16 atoms): 8 s on 4 vCPUs (AMD EPYC).", "r²SCAN single point (16 atoms, 32 k-points, spin-polarised): 39 s on 4 vCPUs (Intel Xeon).", "r²SCAN single point, 11 runs (spin-polarised): from 15 s (16 atoms, 108 k-points, light settings) to 5.6 min (32 atoms, 324 k-points) on 16 vCPUs (Intel Xeon), summing to 14 min.", "r²SCAN relaxation (16 atoms, 108 k-points, spin-polarised, 4 steps): 32 s on 16 vCPUs (Intel Xeon).", "r²SCAN single point with band energies (32 atoms, 324 k-points, bands at 84 k-points, spin-polarised): 5.5 min on 16 vCPUs (Intel Xeon).", "r²SCAN single point with density of states (32 atoms, 30 k-points, 240-point k-mesh for the density of states, spin-polarised): 2.5 min on 16 vCPUs (Intel Xeon).", "r²SCAN+SOC single point with density of states (32 atoms, 30 k-points, 240-point k-mesh for the density of states): 4.1 min on 16 vCPUs (Intel Xeon).", "Together these used 7.1 vCPU-hours."]}}